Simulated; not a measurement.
{"formula": "Y6Ge3Se2S", "space_group": "C2/m", "property": "electric field gradients and quadrupole couplings", "method": {"name": "r²SCAN", "program": "dft", "known_error": "In our tests on 74 crystals, 83 quadrupole couplings of various elements lay typically 10% from the measured ones, and within 25% four times in five, though small ones can be far off."}, "notes": ["The gradients are for atoms at rest. Vzz is the tensor's principal value of largest size. A coupling is the size of eQVzz/h, for the isotope's tabulated quadrupole moment Q (Stone, IAEA, INDC(NDS)-0833, 2021). A site's number counts its element's sites in the structure's order."], "caution": "Some of these results are doubtful; see the notes after them.", "values": {"sites": {"Y1": {"Vzz_1e21_V_per_m2": 0.73, "asymmetry": 0.0}, "Y2": {"Vzz_1e21_V_per_m2": 1.03, "asymmetry": 0.43}, "Y3": {"Vzz_1e21_V_per_m2": 0.97, "asymmetry": 0.91}, "Ge1": {"Vzz_1e21_V_per_m2": -0.91, "asymmetry": 0.85, "isotope": "73Ge", "quadrupole_coupling_size_MHz": 4.3, "highest_NQR_line_MHz": 0.672}, "Ge2": {"Vzz_1e21_V_per_m2": null}, "Se": {"Vzz_1e21_V_per_m2": -3.04, "asymmetry": 0.18}, "S": {"Vzz_1e21_V_per_m2": -1.35, "asymmetry": 0.38, "Vzz_axis": "at 55° to its shortest bond (to Y)", "isotope": "33S", "quadrupole_coupling_size_MHz": 2.26, "highest_NQR_line_MHz": 1.16}}}, "structure": {"cell": {"a": 17.959, "b": 4.105, "c": 8.247, "beta": 103.57}, "sites": [["Y", "4i", 0.1632, 0, 0.0914], ["Y", "4i", 0.1673, 0, 0.5745], ["Y", "4i", 0.4965, 0, 0.7519], ["Ge", "2a", 0, 0, 0], ["Ge", "4i", 0.3328, 0, 0.6656], ["Se", "4i", 0.3338, 0, 0.1671], ["S", "2c", 0, 0, 0.5]], "relaxed_in": "r²SCAN", "starting_structure": "a calculated one from the Alexandria database"}, "ground_state": {"method": "r²SCAN", "program": "dft", "energy_above_hull_meV_per_atom": 27, "magnetic_order": "none"}, "notes_on_the_results": {"notes": ["In 10²¹ V/m², Vzz comes out as +0.37 (asymmetry 0.08) at Ge2. That isn't given as a value, since it changes much with the k-points.", "By Löwdin's projections, S's p orbital along the axis of Vzz holds 1.61 electrons, and the two across it 1.61 each on average. These counts move charge from anions to cations, so they compare only between sites with like neighbours, and to about 0.03 electron. In our tests an imbalance of under 0.2 electron followed the gradient poorly.", "At Y1, Y2, Y3, Ge1 and Se, a coarser mesh of k-points may change the gradient by up to a quarter, or by 0.04 × 10²¹ V/m² where it is small.", "Where the asymmetry is near 1, Vzz's sign and axis say little."]}, "run_times": {"this_property": ["r²SCAN single point with electric field gradients, 2 runs (12 atoms): 14 s (288 k-points) and 27 s (756 k-points) on 16 vCPUs.", "r²SCAN single point (12 atoms, 288 k-points): 17 s on 16 vCPUs (AMD EPYC).", "Together these used 15 vCPU-minutes."]}}